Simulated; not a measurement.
{"formula": "Sr3La3Ge4", "space_group": "Amm2", "property": "electric field gradients and quadrupole couplings", "method": {"name": "r²SCAN", "program": "dft", "known_error": "These runs use the DFT code's usual PAW data, as the ground state did."}, "notes": ["The gradients are for atoms at rest. Vzz is the tensor's principal value of largest size. A coupling is the size of eQVzz/h, for the isotope's tabulated quadrupole moment Q (Stone, IAEA, INDC(NDS)-0833, 2021). A site's number counts its element's sites in the structure's order.", "The gradients are those of the magnetic state, whose order, uneven filling of the orbitals or slight distortion can give a site a gradient or an asymmetry that the structure's symmetry forbids. Where it makes a site's atoms differ, the largest is given. An NQR line leaves out the hyperfine field of that order, which would split it."], "caution": "The crystal's structure or ground state is in some doubt; see the notes after the results.", "structure": {"cell": {"a": 4.62, "b": 11.346, "c": 11.563}, "sites": [["Sr", "2a", 0, 0, 0], ["Sr", "4e", 0.5, 0.2474, 0.0786], ["La", "2a", 0, 0, 0.6575], ["La", "4d", 0, 0.1732, 0.3303], ["Ge", "2b", 0.5, 0, 0.2244], ["Ge", "2b", 0.5, 0, 0.4451], ["Ge", "4e", 0.5, 0.1144, 0.8223]], "relaxed_in": "r²SCAN", "starting_structure": "a calculated one from the Alexandria database"}, "values": {"sites": {"Sr1": {"Vzz_1e21_V_per_m2": 3.88, "asymmetry": 0.7, "isotope": "87Sr", "quadrupole_coupling_size_MHz": 28.6, "highest_NQR_line_MHz": 4.58}, "Sr2": {"Vzz_1e21_V_per_m2": 4.62, "asymmetry": 0.46, "isotope": "87Sr", "quadrupole_coupling_size_MHz": 34.1, "highest_NQR_line_MHz": 5.58}, "La1": {"Vzz_1e21_V_per_m2": 7.2, "asymmetry": 0.05, "Vzz_axis": "along b", "isotope": "139La", "quadrupole_coupling_size_MHz": 35.9, "highest_NQR_line_MHz": 7.69}, "La2": {"Vzz_1e21_V_per_m2": 9.77, "asymmetry": 0.17, "Vzz_axis": "along c", "isotope": "139La", "quadrupole_coupling_size_MHz": 48.7, "highest_NQR_line_MHz": 10.4}, "Ge1": {"Vzz_1e21_V_per_m2": 11.3, "asymmetry": 0.15, "isotope": "73Ge", "quadrupole_coupling_size_MHz": 53.4, "highest_NQR_line_MHz": 8.89}, "Ge2": {"Vzz_1e21_V_per_m2": 10.1, "asymmetry": 0.15, "isotope": "73Ge", "quadrupole_coupling_size_MHz": 48.0, "highest_NQR_line_MHz": 7.98}, "Ge3": {"Vzz_1e21_V_per_m2": 10.6, "asymmetry": 0.05, "isotope": "73Ge", "quadrupole_coupling_size_MHz": 50.1, "highest_NQR_line_MHz": 8.34}}}, "ground_state": {"method": "r²SCAN", "program": "dft", "energy_above_hull_meV_per_atom": 80, "magnetic_order": "antiferromagnetic"}, "notes_on_the_results": {"notes": ["At Sr1, Sr2, Ge1, Ge2 and Ge3, a coarser mesh of k-points may change the gradient by up to a quarter, or by 0.04 × 10²¹ V/m² where it is small.", "The remaining notes are on the crystal's structure and ground state.", "Only some starts reach its moments, and DFT often gives such a metal moments that the real one lacks, so this one's may not be real."]}, "run_times": {"this_property": ["r²SCAN single point with electric field gradients (20 atoms, 350 k-points, spin-polarised): 11 min on 16 vCPUs (Intel Xeon).", "r²SCAN single point with electric field gradients on a coarser k-mesh as a check (20 atoms, 144 k-points, spin-polarised): 6.2 min on 16 vCPUs (Intel Xeon).", "Together these used 4.5 vCPU-hours."]}}